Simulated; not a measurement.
{"formula": "Mg4ZnSe5", "space_group": "R3m", "property": "point defect", "of": {"defect": "Pr on Zn's site"}, "method": {"name": "HSE06 supercell at one k-point, with the atoms held where r²SCAN+rVV10 left them after a search in PBEsol, and corrected for its size, with the 4f electrons of Pr held in the core, as many as Pr³⁺ has", "program": "VASP 6.6.1, with our DFT code for the band gap and the permittivities, and pydefect 0.10.1 for the correction", "known_error": "This sort of defect wasn't checked systematically, but donors' levels deeper than 0.1 eV were 0.3 eV from measured ones on average, and anion vacancies' 0.5 eV; any level at which the 4f shell of Pr gains or loses an electron is missing, and so is any charge that needs one."}, "notes": ["Charges from +1 to −1 were calculated, in a supercell of 70 atoms whose images lie 11.0 Å apart. There, at one mean-value k-point, away from Γ, VASP relaxed twelve defect structures with PBEsol, and then, with r²SCAN+rVV10, the best at each charge that the defect held. A relaxation stops, often at its first step in the second functional, once it is predicted to gain under 4 meV more in the first or 8 meV in the second, and that gain is counted. One that runs out of steps may have up to 50 meV left. The size correction (after Kumagai and Oba) uses a static permittivity of 7.0 to 7.3 by axis.", "The 4f electrons of Pr are held in the core, so any band edge, level or trapping that they would bring is left out.", "Only the nearest neighbours are listed, so longer bonds may be left out.", "The remaining notes are on the crystal's structure and ground state.", "The gap in r²SCAN+rVV10 is typically 20 to 30% too narrow, by our tests."], "caution": "Some of these results are doubtful; see the notes after them.", "values": {"host_band_gap_eV": 3.05, "stable_charges": [1, 0], "further_charges_may_be_stable": true, "transition_levels": [{"charges": "+1/0", "above_valence_band_eV": 2.99, "below_conduction_band_eV": 0.05, "kind": "shallow donor"}]}, "structure": {"cell": {"a": 4.146, "c": 50.966}, "sites": [["Mg", "3a", 0, 0, 0], ["Mg", "3a", 0, 0, 0.1979], ["Mg", "3a", 0, 0, 0.4011], ["Mg", "3a", 0, 0, 0.5989], ["Zn", "3a", 0, 0, 0.7994], ["Se", "3a", 0, 0, 0.1475], ["Se", "3a", 0, 0, 0.3508], ["Se", "3a", 0, 0, 0.5486], ["Se", "3a", 0, 0, 0.7514], ["Se", "3a", 0, 0, 0.9497]], "relaxed_in": "r²SCAN+rVV10", "starting_structure": "a calculated one from the Alexandria database"}, "ground_state": {"method": "r²SCAN+rVV10", "program": "our DFT code", "energy_above_hull_meV_per_atom": 30, "magnetic_order": "none"}, "notes_on_the_results": {"notes": ["VASP then ran HSE06 on four of the defect's structures and on the perfect cell, with the atoms held. Those are the states that were stable in r²SCAN or might become so, and the hybrid hasn't tested any other charge. The valence-band top is the perfect cell's highest level, moved by r²SCAN's step from its k-point to the true top, and the gap of 3.0 eV is HSE06's by our DFT code.", "As the Fermi level rises through the gap, the defect's charge goes from +1 to 0. (+1/0) is shallow: no deeper state of its electron was found, and a hydrogen-like model with a calculated band mass of 0.21 free-electron masses binds it by roughly 0.054 eV. No negative state was found to be stable in the gap (but no starting structure put a second electron into the first one's distortion).", "Counting from the valence-band top, the study from r²SCAN+rVV10's energies, in the same gap, has (+1/0) at 2.94 eV. That study's energy at a charge of 0 isn't plain r²SCAN's, whose self-interaction tends to spread a carrier. The trapped electron's energy is taken from its orbital, as calculated in the same structure without that carrier.", "At a charge of +1, it has 4 Se at 2.81 to 2.84 Å, where Zn had 4 Se at 2.45 to 2.51 Å.", "A shallow level's depth isn't the hybrid's own, since the model takes its mass and permittivity from the study in r²SCAN. HSE06 often makes so wide a gap too narrow, by a few tenths of an eV or, in the widest, by over 2 eV, so levels may lie further from one edge or both than is given, and one just inside the true gap may be missed."]}, "run_times": {"this_property": ["Our DFT code, r²SCAN single point, 2 runs (10 atoms): 6 s (49 k-points) and 10 s (196 k-points) on 4 vCPUs (AMD EPYC 9R45).", "Our DFT code, r²SCAN single point with band energies, 3 runs (10 atoms): from 6 s (49 k-points, bands at 3 k-points) to 13 s (49 k-points, bands at 28 k-points) on 4 vCPUs, summing to 28 s.", "Our DFT code, HSE06 single point (10 atoms, 49 k-points): 31 s on 16 vCPUs (Intel Xeon).", "Our DFT code, r²SCAN DFPT Γ-point phonons, permittivity and Born charges with their ground state (10 atoms, 100 k-points, further k-points of its own for the field's response): 3.6 min on 4 vCPUs (Intel Xeon).", "pydefect, finite-size charge corrections, 21 runs: 2 to 6 s each on 4 vCPUs (AMD EPYC), summing to 54 s.", "Its runs, timed or not, include those on the perfect crystal, and the semilocal search for the defect's structures."]}}